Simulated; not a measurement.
{"formula": "KZnMoF6", "space_group": "Imma", "property": "relaxed structure and formation energy", "method": {"name": "r²SCAN+U (U = 2.7 eV on Mo)", "program": "dft", "known_error": "On oxides and halides with a U in our tests, it missed measured formation enthalpies by 0.03 eV per atom and volumes by 1% on average. Its competing phases and elements may have used any of our builds. Put on one zero, their energies agreed within 0.13 meV per atom in nine of ten, but about one magnetic run in fifty ended in another state."}, "notes": ["The hull is built from a list of measured and predicted phases of these elements, in the same method. Most of those were relaxed by a learned potential and then loosely by DFT, which in a few left the potential's cell as it was.", "The energies of the metals with a U, and of O₂, F₂ and Cl₂, each have a shift that is fitted to measured formation enthalpies.", "In our tests on fluorides of Cr and Co, the method favoured the metal's higher valence by about 0.2 eV per metal atom, which bears on the energy above the hull.", "A label such as F1 counts that element's sites, in the structure's order.", "The formation energy is relative to bcc K, hcp Zn, Mo's fitted energy and F₂'s fitted energy.", "Our list of phases has no other structure of this formula, so none was compared.", "The gap in r²SCAN+U may be too narrow, but a U on Mo or W can also open a gap in a crystal that is really a metal.", "r²SCAN+U can choose the wrong magnetic order, or give one to a crystal that really has none."], "structure": {"cell": {"a": 7.34, "b": 7.592, "c": 10.773}, "sites": [["K", "4e", 0, 0.25, 0.5471], ["Zn", "4c", 0.25, 0.25, 0.25], ["Mo", "4a", 0, 0, 0], ["F", "4e", 0, 0.25, 0.3036], ["F", "4e", 0, 0.25, 0.921], ["F", "16j", 0.2147, 0.0609, 0.115]], "relaxed_in": "r²SCAN+U (U = 2.7 eV on Mo)", "before_relaxation": {"source": "a calculated one from the Alexandria database", "space_group": "Imma", "cell": {"a": 7.473, "b": 7.761, "c": 10.954}, "sites": [["K", "4e", 0, 0.25, 0.5507], ["Zn", "4c", 0.25, 0.25, 0.25], ["Mo", "4a", 0, 0, 0], ["F", "4e", 0, 0.25, 0.3071], ["F", "4e", 0, 0.25, 0.9229], ["F", "16j", 0.2132, 0.0597, 0.1165]]}}, "values": {"formation_energy_eV_per_atom": -2.786, "energy_above_hull_meV_per_atom": 39, "band_gap_eV": 4.04, "gap_is_direct": true, "least_direct_gap_eV": 4.04, "density_g_per_cm3": 3.48, "volume_Å3_per_atom": 16.68, "magnetic_order": "antiferromagnetic", "kind_of_order_is_decided_in_this_method": true, "net_moment_μB_per_formula_unit": 0.0, "dimensions_of_bonding": 3, "is_polar": false, "nearest_neighbours_Å": {"Zn–F": 1.92, "Mo–F": 2.06, "K–F": 2.62}, "neighbours": {"K": "9 F (1 at 2.62, 4 at 3.08 and 4 at 3.24 Å) [2 more F at 3.69 Å]", "Zn": "6 F (2 at 1.92 and 4 at 2.06 Å) [ZnF₆ octahedron, angles 85 to 95°]", "Mo": "6 F (4 at 2.06 and 2 at 2.08 Å) [MoF₆ octahedron, angles 80 to 100°]", "F1": "2 Zn at 1.92 Å (145° apart) and 1 K at 2.62 Å", "F2": "2 Mo at 2.08 Å (132° apart)", "F3": "1 Mo at 2.06 Å, 1 Zn at 2.06 Å (Mo–F–Zn 133°) and 2 K at 3.08 and 3.24 Å"}, "shortest_distances_of_other_pairs_Å": {"Zn–Zn": 3.67, "K–Zn": 3.69, "Zn–Mo": 3.77, "Mo–Mo": 3.8, "K–K": 3.93}, "lowest_mixture_of_other_formulas": [{"formula": "KZnF3", "space_group": "Pm-3m", "share_of_atoms": 0.556, "formation_energy_eV_per_atom": -2.848, "structure_is_from": "the Materials Project"}, {"formula": "MoF3", "space_group": "R-3c", "share_of_atoms": 0.444, "formation_energy_eV_per_atom": -2.795, "structure_is_from": "the Materials Project"}], "energy_above_that_mixture_meV_per_atom": 39}, "notes_on_the_results": {"notes": ["DFT reaches this structure both by itself and after a learned potential has taken the relaxation's first steps. No distortion of lower symmetry was looked for, except any that an order of spins or orbitals brings, so the crystal may be unstable against one.", "The lowest orders that were compared lie within 1 meV per magnetic atom of each other, so in this method the crystal would order only below about 10 K, if at all, unless other pairs of spins couple more strongly.", "Through its 6 F, Zn shares corners with 2 Zn (Zn–F–Zn 145°) and 4 Mo. Through its 6 F, Mo shares corners with 4 Zn and 2 Mo (Mo–F–Mo 132°). That count leaves out K.", "Occupations of the d shells' natural orbitals, out of 1 for each spin, with U = 2.7 eV on Mo: Mo, majority 0.98 × 3, 0.24, 0.22 and minority 0.21, 0.20, 0.10, 0.09, 0.08.", "The band gap is direct, at Γ. The valence bands are as high at the zone-boundary point k = (0, 0.5, 0.5), to within 0.01 eV. Here k is in the reciprocal axes of the conventional cell."]}, "run_times": {"relaxation_and_ground_state": ["The learned potential PET-MAD, first guess at the structure, which DFT may not use (18 atoms): 18 s on 4 vCPUs (Intel Xeon).", "r²SCAN+U single point, 8 runs (18 atoms): from 9 s (3×3×3 k-mesh, light settings) to 26 s (4×4×4 k-mesh, spin-polarised, light settings) on 4 vCPUs (Intel Xeon), summing to 2.2 min.", "r²SCAN+U single point, 8 runs (spin-polarised): from 7 s (36 atoms, 24 k-points, light settings) to 23 s (36 atoms, 32 k-points, light settings) on 16 vCPUs, summing to 1.8 min.", "r²SCAN+U relaxation, 2 runs (18 atoms, spin-polarised): 12 s (45 k-points, 6 steps) and 12 s (3×3×3 k-mesh, 5 steps) on 16 vCPUs.", "r²SCAN+U single point with band energies, 2 runs (18 atoms, 5×5×5 k-mesh, spin-polarised): 10 s (bands at 35 k-points) and 13 s (bands at 79 k-points) on 16 vCPUs (AMD EPYC).", "Together these used 51 vCPU-minutes."]}}